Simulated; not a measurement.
{"formula": "FeNi6Al", "space_group": "P4/mmm", "property": "relaxed structure and formation energy", "method": {"name": "r²SCAN", "program": "dft", "known_error": "On magnetic metals in our tests, it missed measured formation enthalpies by 0.08 eV per atom and volumes by 2% on average. Its competing phases and elements may have used any of our builds. Put on one zero, their energies agreed within 0.13 meV per atom in nine of ten, but about one magnetic run in fifty ended in another state."}, "notes": ["A learned potential took the relaxation's first steps, and DFT finished it. No distortion of lower symmetry was looked for, except any that an order of spins or orbitals brings, so the crystal may be unstable against one.", "The hull is built from a list of measured and predicted phases of these elements, in the same method. Most of those were relaxed by a learned potential and then loosely by DFT, which in a few left the potential's cell as it was.", "In our tests the cohesive energies of 22 transition metals missed by 0.4 eV per atom on average, and a compound carries its elements' errors in proportion.", "The states at the Fermi level are averaged over about 0.1 eV.", "A label such as Ni1 counts that element's sites, in the structure's order.", "The formation energy is relative to ferromagnetic bcc Fe, ferromagnetic fcc Ni and fcc Al.", "Our list of phases has no other structure of this formula, so none was compared.", "r²SCAN puts the magnetic metals Cr, Fe and Co too low in energy beside many of their compounds, so one that has been made can seem unstable, most of all where that element is among its competing phases. In our tests, the formation energies of CoSb, Co₂P, Zr₂Co, HfCo₂, FeGe, FeSi and Cr₃Si lay about 0.1 to 0.2 eV per atom above measured ones, but those of Pt's alloys with Cr or Fe (CrPt₃, FePt, FePt₃ and Fe₃Pt) lay about as far below.", "r²SCAN can give a metal moments that are too large, or that the real one lacks, and can choose the wrong order."], "structure": {"cell": {"a": 3.525, "c": 7.029}, "sites": [["Fe", "1a", 0, 0, 0], ["Ni", "1c", 0.5, 0.5, 0], ["Ni", "1d", 0.5, 0.5, 0.5], ["Ni", "4i", 0, 0.5, 0.2466], ["Al", "1b", 0, 0, 0.5]], "relaxed_in": "r²SCAN", "before_relaxation": {"source": "a calculated one from the Alexandria database", "space_group": "P4/mmm", "cell": {"a": 3.556, "c": 7.09}, "sites": [["Fe", "1a", 0, 0, 0], ["Ni", "1c", 0.5, 0.5, 0], ["Ni", "1d", 0.5, 0.5, 0.5], ["Ni", "4i", 0, 0.5, 0.2464], ["Al", "1b", 0, 0, 0.5]]}}, "values": {"formation_energy_eV_per_atom": -0.276, "energy_above_hull_meV_per_atom": 1, "cohesive_energy_eV_per_atom": 4.8, "band_gap_eV": 0.0, "states_at_fermi_level_per_eV_per_atom": 0.48, "unenhanced_sommerfeld_coefficient_mJ_per_K2_per_mol_of_atoms": 1.13, "density_g_per_cm3": 8.27, "volume_Å3_per_atom": 10.92, "magnetic_order": "ferromagnetic", "kind_of_order_is_decided_in_this_method": true, "net_moment_μB_per_formula_unit": 6.34, "dimensions_of_bonding": 3, "is_polar": false, "nearest_neighbours_Å": {"Fe–Ni": 2.47, "Ni–Ni": 2.47, "Ni–Al": 2.49}, "neighbours": {"Fe": "12 Ni (8 at 2.47 and 4 at 2.49 Å) [cuboctahedron]", "Ni1": "8 Ni at 2.47 Å and 4 Fe at 2.49 Å [cuboctahedron]", "Ni2": "4 Al at 2.49 Å and 8 Ni at 2.51 Å [cuboctahedron]", "Ni3": "2 Fe at 2.47 Å, 8 Ni (2 at 2.47, 4 at 2.49 and 2 at 2.51 Å) and 2 Al at 2.51 Å [cuboctahedron]", "Al": "12 Ni (4 at 2.49 and 8 at 2.51 Å) [cuboctahedron]"}, "shortest_distances_of_other_pairs_Å": {"Fe–Al": 3.51, "Fe–Fe": 3.52, "Al–Al": 3.52}, "lowest_mixture_of_other_formulas": [{"formula": "Fe2Ni9Al", "space_group": "P4/mmm", "share_of_atoms": 0.75, "formation_energy_eV_per_atom": -0.229, "structure_is_from": "Alexandria"}, {"formula": "Ni3Al", "space_group": "Pm-3m", "share_of_atoms": 0.25, "formation_energy_eV_per_atom": -0.424, "structure_is_from": "the Materials Project"}], "energy_above_that_mixture_meV_per_atom": 1}, "notes_on_the_results": {"notes": ["The relaxed crystal is itself among the listed phases, one from Alexandria."]}, "run_times": {"relaxation_and_ground_state": ["The learned potential PET-OMat, first guess at the structure, which DFT may not use (8 atoms): 7 s on 4 vCPUs (AMD EPYC).", "r²SCAN single point, 11 runs: from 7 s (8 atoms, 384 k-points, light settings) to 30 s (16 atoms, 192 k-points, spin-polarised, light settings) on 4 vCPUs (AMD EPYC), summing to 3.0 min.", "r²SCAN single point, 5 runs (spin-polarised): from 18 s (16 atoms, 250 k-points, light settings) to 52 s (32 atoms, 256 k-points) on 16 vCPUs (AMD EPYC), summing to 2.1 min.", "r²SCAN relaxation, 3 runs (spin-polarised): from 10 s (8 atoms, 432 k-points, 6 steps) to 50 s (32 atoms, 128 k-points, 4 steps) on 16 vCPUs (AMD EPYC), summing to 78 s.", "r²SCAN single point with band energies (8 atoms, 980 k-points, bands at 242 k-points, spin-polarised): 16 s on 16 vCPUs (AMD EPYC).", "Together these used 72 vCPU-minutes."]}}